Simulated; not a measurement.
{"series": "decomposition of an adsorbed fragment, as the face changes (reaction: SiH₃* → SiH₂* + H*; crystal: diamond; cover of the other sites: H; other atom's group: nothing)", "what_changes": "the face", "about": "These values are gathered from the members' own records, and the series may have further members that aren't given here. A pair of members is compared in the methods that have both. The methods disagree on it if two put it in opposite orders, each by more than any stated margin, and it's otherwise too close to tell if one is within that margin. Signs are counted likewise. A percentage is null where the mean size is within the margin. Agreement between methods doesn't show that they're right.", "quantities": [{"quantity": "the barrier from the lowest earlier minimum on the surface to the saddle, in eV", "methods_and_checks": ["Plane-wave PAW DFT on slabs in VASP 6.6.1, with no zero-point terms. A learned potential proposed the structures, r²SCAN+rVV10 converged them, and any other method is a single point on those. This sort of step missed our check against measurements. Against a barrier that we estimated from the measured lifetime of SiH₃ on Si(001) and an assumed prefactor, with zero-point terms added and the lowest of our mechanisms, r²SCAN+rVV10 was 0.34 eV too low (36% of its size). On the same structures the error was 0.34 eV (37%) in HSE06-D3(BJ), 0.53 eV (56%) in rev-vdW-DF2, 0.40 eV (43%) in RPBE. These checks, and any counts of repeated searches, are from calculations in our DFT code, another code. On our DFT code's structures for 81 cases, VASP's barriers and energies differed from that code's by a mean 0.016 eV in r²SCAN+rVV10 (1.4% of their mean size), by 0.009 eV or less in HSE06-D3(BJ) and RPBE (under 1%), and by 0.031 eV in rev-vdW-DF2 (3%). In the 38 quickest of 64 cases that were repeated whole, r²SCAN+rVV10's values differed by a median 0.013 eV (1%). But three of those searches ended with another path or site, and had values up to fourfold, or 1.5 eV, apart. RPBE has no dispersion term, so can put a state that dispersion binds, as it does a large adsorbed molecule, far too high. The methods' agreement is therefore also counted without it. A value “on a cluster” is a hybrid's on the slab, corrected to the named method on a cluster that is cut from it, and so isn't independent of that hybrid's."], "members": [{"member": "(110), at two bonded surface atoms (C–SiH₃ and bare C)", "r²SCAN+rVV10": 1.01, "CCSD(T) on a cluster": 1.11, "HSE06-D3(BJ)": 1.0, "rev-vdW-DF2": 0.88, "RPBE": 0.96, "ωB97M-V on a cluster": 1.12}, {"member": "(111), at two neighbouring top atoms (C–SiH₃ and bare C)", "r²SCAN+rVV10": 0.5, "CCSD(T) on a cluster": 0.63, "HSE06-D3(BJ)": 0.52, "rev-vdW-DF2": 0.39, "RPBE": 0.47, "ωB97M-V on a cluster": 0.65}], "agreement": {"margin": 0.03, "all methods but CCSD(T) on a cluster and RPBE and ωB97M-V on a cluster": {"on_each_member's_sign": {"agree": 2, "disagree": 0}, "on_each_pair's_order": {"agree": 1, "disagree": 0}}, "all methods": {"on_each_member's_sign": {"agree": 2, "disagree": 0}, "on_each_pair's_order": {"agree": 1, "disagree": 0}}, "HSE06-D3(BJ) against r²SCAN+rVV10": {"on_each_member's_sign": {"agree": 2, "disagree": 0}, "on_each_pair's_order": {"agree": 1, "disagree": 0}, "mean_difference": 0.005, "mean_absolute_difference_as_percent_of_the_mean_size": 2.0, "mean_absolute_difference_in_changes_between_members_as_percent_of_their_mean_size": 5.9}, "rev-vdW-DF2 against r²SCAN+rVV10": {"on_each_member's_sign": {"agree": 2, "disagree": 0}, "on_each_pair's_order": {"agree": 1, "disagree": 0}, "mean_difference": -0.12, "mean_absolute_difference_as_percent_of_the_mean_size": 15.9, "mean_absolute_difference_in_changes_between_members_as_percent_of_their_mean_size": 3.9}, "CCSD(T) on a cluster against r²SCAN+rVV10": {"on_each_member's_sign": {"agree": 2, "disagree": 0}, "on_each_pair's_order": {"agree": 1, "disagree": 0}, "mean_difference": 0.115, "mean_absolute_difference_as_percent_of_the_mean_size": 15.2, "mean_absolute_difference_in_changes_between_members_as_percent_of_their_mean_size": 5.9}, "RPBE against r²SCAN+rVV10": {"on_each_member's_sign": {"agree": 2, "disagree": 0}, "on_each_pair's_order": {"agree": 1, "disagree": 0}, "mean_difference": -0.04, "mean_absolute_difference_as_percent_of_the_mean_size": 5.3, "mean_absolute_difference_in_changes_between_members_as_percent_of_their_mean_size": 3.9}, "ωB97M-V on a cluster against r²SCAN+rVV10": {"on_each_member's_sign": {"agree": 2, "disagree": 0}, "on_each_pair's_order": {"agree": 1, "disagree": 0}, "mean_difference": 0.13, "mean_absolute_difference_as_percent_of_the_mean_size": 17.2, "mean_absolute_difference_in_changes_between_members_as_percent_of_their_mean_size": 7.8}}}, {"quantity": "the largest rise on the whole way from the reactants to the products, any desorption included, in eV", "methods_and_checks": ["Plane-wave PAW DFT on slabs in VASP 6.6.1, with no zero-point terms. A learned potential proposed the structures, r²SCAN+rVV10 converged them, and any other method is a single point on those. This sort of step missed our check against measurements. Against a barrier that we estimated from the measured lifetime of SiH₃ on Si(001) and an assumed prefactor, with zero-point terms added and the lowest of our mechanisms, r²SCAN+rVV10 was 0.34 eV too low (36% of its size). On the same structures the error was 0.34 eV (37%) in HSE06-D3(BJ), 0.53 eV (56%) in rev-vdW-DF2, 0.40 eV (43%) in RPBE. These checks, and any counts of repeated searches, are from calculations in our DFT code, another code. On our DFT code's structures for 81 cases, VASP's barriers and energies differed from that code's by a mean 0.016 eV in r²SCAN+rVV10 (1.4% of their mean size), by 0.009 eV or less in HSE06-D3(BJ) and RPBE (under 1%), and by 0.031 eV in rev-vdW-DF2 (3%). In the 38 quickest of 64 cases that were repeated whole, r²SCAN+rVV10's values differed by a median 0.013 eV (1%). But three of those searches ended with another path or site, and had values up to fourfold, or 1.5 eV, apart. RPBE has no dispersion term, so can put a state that dispersion binds, as it does a large adsorbed molecule, far too high. The methods' agreement is therefore also counted without it. A value “on a cluster” is a hybrid's on the slab, corrected to the named method on a cluster that is cut from it, and so isn't independent of that hybrid's."], "members": [{"member": "(110), at two bonded surface atoms (C–SiH₃ and bare C)", "r²SCAN+rVV10": 1.01, "CCSD(T) on a cluster": 1.11, "HSE06-D3(BJ)": 1.0, "rev-vdW-DF2": 0.88, "RPBE": 0.96, "ωB97M-V on a cluster": 1.12}, {"member": "(111), at two neighbouring top atoms (C–SiH₃ and bare C)", "r²SCAN+rVV10": 0.5, "CCSD(T) on a cluster": 0.63, "HSE06-D3(BJ)": 0.52, "rev-vdW-DF2": 0.39, "RPBE": 0.47, "ωB97M-V on a cluster": 0.65}], "agreement": {"margin": 0.03, "all methods but CCSD(T) on a cluster and RPBE and ωB97M-V on a cluster": {"on_each_member's_sign": {"agree": 2, "disagree": 0}, "on_each_pair's_order": {"agree": 1, "disagree": 0}}, "all methods": {"on_each_member's_sign": {"agree": 2, "disagree": 0}, "on_each_pair's_order": {"agree": 1, "disagree": 0}}, "HSE06-D3(BJ) against r²SCAN+rVV10": {"on_each_member's_sign": {"agree": 2, "disagree": 0}, "on_each_pair's_order": {"agree": 1, "disagree": 0}, "mean_difference": 0.005, "mean_absolute_difference_as_percent_of_the_mean_size": 2.0, "mean_absolute_difference_in_changes_between_members_as_percent_of_their_mean_size": 5.9}, "rev-vdW-DF2 against r²SCAN+rVV10": {"on_each_member's_sign": {"agree": 2, "disagree": 0}, "on_each_pair's_order": {"agree": 1, "disagree": 0}, "mean_difference": -0.12, "mean_absolute_difference_as_percent_of_the_mean_size": 15.9, "mean_absolute_difference_in_changes_between_members_as_percent_of_their_mean_size": 3.9}, "CCSD(T) on a cluster against r²SCAN+rVV10": {"on_each_member's_sign": {"agree": 2, "disagree": 0}, "on_each_pair's_order": {"agree": 1, "disagree": 0}, "mean_difference": 0.115, "mean_absolute_difference_as_percent_of_the_mean_size": 15.2, "mean_absolute_difference_in_changes_between_members_as_percent_of_their_mean_size": 5.9}, "RPBE against r²SCAN+rVV10": {"on_each_member's_sign": {"agree": 2, "disagree": 0}, "on_each_pair's_order": {"agree": 1, "disagree": 0}, "mean_difference": -0.04, "mean_absolute_difference_as_percent_of_the_mean_size": 5.3, "mean_absolute_difference_in_changes_between_members_as_percent_of_their_mean_size": 3.9}, "ωB97M-V on a cluster against r²SCAN+rVV10": {"on_each_member's_sign": {"agree": 2, "disagree": 0}, "on_each_pair's_order": {"agree": 1, "disagree": 0}, "mean_difference": 0.13, "mean_absolute_difference_as_percent_of_the_mean_size": 17.2, "mean_absolute_difference_in_changes_between_members_as_percent_of_their_mean_size": 7.8}}}, {"quantity": "the reaction energy, in eV", "methods_and_checks": ["Plane-wave PAW DFT on slabs in VASP 6.6.1, with no zero-point terms. A learned potential proposed the structures, r²SCAN+rVV10 converged them, and any other method is a single point on those. This sort of step missed our check against measurements. Against a barrier that we estimated from the measured lifetime of SiH₃ on Si(001) and an assumed prefactor, with zero-point terms added and the lowest of our mechanisms, r²SCAN+rVV10 was 0.34 eV too low (36% of its size). On the same structures the error was 0.34 eV (37%) in HSE06-D3(BJ), 0.53 eV (56%) in rev-vdW-DF2, 0.40 eV (43%) in RPBE. These checks, and any counts of repeated searches, are from calculations in our DFT code, another code. On our DFT code's structures for 81 cases, VASP's barriers and energies differed from that code's by a mean 0.016 eV in r²SCAN+rVV10 (1.4% of their mean size), by 0.009 eV or less in HSE06-D3(BJ) and RPBE (under 1%), and by 0.031 eV in rev-vdW-DF2 (3%). In the 38 quickest of 64 cases that were repeated whole, r²SCAN+rVV10's values differed by a median 0.013 eV (1%). But three of those searches ended with another path or site, and had values up to fourfold, or 1.5 eV, apart. RPBE has no dispersion term, so can put a state that dispersion binds, as it does a large adsorbed molecule, far too high. The methods' agreement is therefore also counted without it. A value “on a cluster” is a hybrid's on the slab, corrected to the named method on a cluster that is cut from it, and so isn't independent of that hybrid's."], "members": [{"member": "(110), at two bonded surface atoms (C–SiH₃ and bare C)", "r²SCAN+rVV10": -0.26, "HSE06-D3(BJ)": -0.36, "rev-vdW-DF2": -0.35, "RPBE": -0.24}, {"member": "(111), at two neighbouring top atoms (C–SiH₃ and bare C)", "r²SCAN+rVV10": -0.4, "CCSD(T) on a cluster": -0.51, "HSE06-D3(BJ)": -0.51, "rev-vdW-DF2": -0.47, "RPBE": -0.4, "ωB97M-V on a cluster": -0.45}], "agreement": {"margin": 0.03, "all methods but RPBE and CCSD(T) on a cluster and ωB97M-V on a cluster": {"on_each_member's_sign": {"agree": 2, "disagree": 0}, "on_each_pair's_order": {"agree": 1, "disagree": 0}}, "all methods": {"on_each_member's_sign": {"agree": 2, "disagree": 0}, "on_each_pair's_order": {"agree": 1, "disagree": 0}}, "HSE06-D3(BJ) against r²SCAN+rVV10": {"on_each_member's_sign": {"agree": 2, "disagree": 0}, "on_each_pair's_order": {"agree": 1, "disagree": 0}, "mean_difference": -0.105, "mean_absolute_difference_as_percent_of_the_mean_size": 31.8, "mean_absolute_difference_in_changes_between_members_as_percent_of_their_mean_size": 7.1}, "rev-vdW-DF2 against r²SCAN+rVV10": {"on_each_member's_sign": {"agree": 2, "disagree": 0}, "on_each_pair's_order": {"agree": 1, "disagree": 0}, "mean_difference": -0.08, "mean_absolute_difference_as_percent_of_the_mean_size": 24.2, "mean_absolute_difference_in_changes_between_members_as_percent_of_their_mean_size": 14.3}, "RPBE against r²SCAN+rVV10": {"on_each_member's_sign": {"agree": 2, "disagree": 0}, "on_each_pair's_order": {"agree": 1, "disagree": 0}, "mean_difference": 0.01, "mean_absolute_difference_as_percent_of_the_mean_size": 3.0, "mean_absolute_difference_in_changes_between_members_as_percent_of_their_mean_size": 14.3}}}]}